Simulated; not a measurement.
{"series": "Ions by the loss of O from ZrOFₙ, in the gas", "what_changes": "the number of F ligands, n", "about": "These values are gathered from the members' own records, and the series may have further members that aren't given here. A pair of members is compared in the methods that have both. The methods disagree on it if two put it in opposite orders, each by more than any stated margin, and it's otherwise too close to tell if one is within that margin. Signs are counted likewise. A percentage is null where the mean size is within the margin. Agreement between methods doesn't show that they're right.", "quantities": [{"quantity": "the threshold at 0 K of dissociative attachment, with the electron on what is lost, in eV", "methods_and_checks": ["A threshold is the least energy that an electron has to bring for the parts at rest, with no barrier or resonance calculated, and a negative one means that the step gives out energy. Single points in PySCF, in a triple-zeta basis with diffuse functions (quadruple zeta for CCSD(T)), on ωB97X-D3(BJ) structures, with a shared spin–orbit shift and, unless the value is vertical, zero-point energy. A member may never have been made. Each ion has the lowest form that any start reached. Other isomers weren't searched for, and may lie lower. Thresholds of attachment aren't checked against measurements."], "members": [{"member": "e⁻ + ZrO → Zr + O⁻", "note": "The methods disagree on the spin of ZrO: the triplet is lower in PBE0-D3(BJ) and r²SCAN-D4, by up to 0.09 eV. The relaxed ZrO is taken as the singlet in every method. In ωB97M-V, ZrO is a mixture of spins (⟨S²⟩ is 0.49, against 0.00 for a pure singlet), and no energy is corrected for that. Its own record has more doubts.", "ωB97M-V": 6.13, "PBE0-D3(BJ)": 6.39, "r²SCAN-D4": 6.46, "B2GP-PLYP-D3(BJ)": 6.47, "CCSD(T)": 6.44}, {"member": "e⁻ + ZrOF → ZrF + O⁻", "note": "The methods disagree on the spin of ZrF: the quartet is lower in PBE0-D3(BJ) and r²SCAN-D4, by up to 0.18 eV. The relaxed ZrF is taken as the doublet in every method. In the reference determinant of B2GP-PLYP-D3(BJ), ZrF is a mixture of spins (⟨S²⟩ is 0.92, against 0.75 for a pure doublet), which makes B2GP-PLYP-D3(BJ) less sure.", "ωB97M-V": 6.05, "PBE0-D3(BJ)": 6.38, "r²SCAN-D4": 6.38, "B2GP-PLYP-D3(BJ)": 6.47, "CCSD(T)": 6.26}, {"member": "e⁻ + ZrOF2 → ZrF2 + O⁻", "note": "The singlet of ZrF2 lies too close to its triplet to be sure of its spin.", "ωB97M-V": 6.0, "PBE0-D3(BJ)": 5.92, "r²SCAN-D4": 5.98, "B2GP-PLYP-D3(BJ)": 6.22, "CCSD(T)": 6.21}], "agreement": {"margin": 0.05, "all methods": {"on_each_member's_sign": {"agree": 3, "disagree": 0}, "on_each_pair's_order": {"agree": 1, "disagree": 0, "too_close_to_tell": 2}}, "PBE0-D3(BJ) against ωB97M-V": {"on_each_member's_sign": {"agree": 3, "disagree": 0}, "on_each_pair's_order": {"agree": 1, "disagree": 0, "too_close_to_tell": 2}, "mean_difference": 0.17, "mean_absolute_difference_as_percent_of_the_mean_size": 3.7, "mean_absolute_difference_in_changes_between_members_as_percent_of_their_mean_size": 315.4}, "r²SCAN-D4 against ωB97M-V": {"on_each_member's_sign": {"agree": 3, "disagree": 0}, "on_each_pair's_order": {"agree": 2, "disagree": 0, "too_close_to_tell": 1}, "mean_difference": 0.213, "mean_absolute_difference_as_percent_of_the_mean_size": 3.7, "mean_absolute_difference_in_changes_between_members_as_percent_of_their_mean_size": 269.2}, "B2GP-PLYP-D3(BJ) against ωB97M-V": {"on_each_member's_sign": {"agree": 3, "disagree": 0}, "on_each_pair's_order": {"agree": 1, "disagree": 0, "too_close_to_tell": 2}, "mean_difference": 0.327, "mean_absolute_difference_as_percent_of_the_mean_size": 5.4, "mean_absolute_difference_in_changes_between_members_as_percent_of_their_mean_size": 153.8}, "CCSD(T) against ωB97M-V": {"on_each_member's_sign": {"agree": 3, "disagree": 0}, "on_each_pair's_order": {"agree": 2, "disagree": 0, "too_close_to_tell": 1}, "mean_difference": 0.243, "mean_absolute_difference_as_percent_of_the_mean_size": 4.0, "mean_absolute_difference_in_changes_between_members_as_percent_of_their_mean_size": 76.9}}}, {"quantity": "the threshold at 0 K of dissociative ionisation, in eV", "methods_and_checks": ["A threshold is the least energy that an electron has to bring for the parts at rest, with no barrier or resonance calculated, and a negative one means that the step gives out energy. Single points in PySCF, in a triple-zeta basis with diffuse functions (quadruple zeta for CCSD(T)), on ωB97X-D3(BJ) structures, with a shared spin–orbit shift and, unless the value is vertical, zero-point energy. A member may never have been made. Each ion has the lowest form that any start reached. Other isomers weren't searched for, and may lie lower. The check that follows covers only the members that are marked as within it. On 16 measured thresholds of dissociative ionisation (of halomethanes, three hydrides and three carbonyls), ωB97M-V is off by a mean of 0.25 eV (2.1%), which passes the limit of 3% that was set beforehand, as do its trends."], "members": [{"member": "e⁻ + ZrO → Zr⁺ + O + 2 e⁻", "note": "The methods disagree on the spin of ZrO: the triplet is lower in PBE0-D3(BJ) and r²SCAN-D4, by up to 0.09 eV. The relaxed ZrO is taken as the singlet in every method. CCSD(T) is unsure, since its triples move it by 0.78 eV for this value. Its own record has more doubts.", "ωB97M-V": 14.16, "PBE0-D3(BJ)": 14.08, "r²SCAN-D4": 14.31, "B2GP-PLYP-D3(BJ)": 14.36, "CCSD(T)": 14.46}, {"member": "e⁻ + ZrOF → ZrF⁺ + O + 2 e⁻", "ωB97M-V": 14.29, "PBE0-D3(BJ)": 14.3, "r²SCAN-D4": 14.52, "B2GP-PLYP-D3(BJ)": 14.54, "CCSD(T)": 14.55}], "agreement": {"margin": 0.05, "all methods": {"on_each_member's_sign": {"agree": 2, "disagree": 0}, "on_each_pair's_order": {"agree": 1, "disagree": 0}}, "PBE0-D3(BJ) against ωB97M-V": {"on_each_member's_sign": {"agree": 2, "disagree": 0}, "on_each_pair's_order": {"agree": 1, "disagree": 0}, "mean_difference": -0.035, "mean_absolute_difference_as_percent_of_the_mean_size": 0.3, "mean_absolute_difference_in_changes_between_members_as_percent_of_their_mean_size": 69.2}, "r²SCAN-D4 against ωB97M-V": {"on_each_member's_sign": {"agree": 2, "disagree": 0}, "on_each_pair's_order": {"agree": 1, "disagree": 0}, "mean_difference": 0.19, "mean_absolute_difference_as_percent_of_the_mean_size": 1.3, "mean_absolute_difference_in_changes_between_members_as_percent_of_their_mean_size": 61.5}, "B2GP-PLYP-D3(BJ) against ωB97M-V": {"on_each_member's_sign": {"agree": 2, "disagree": 0}, "on_each_pair's_order": {"agree": 1, "disagree": 0}, "mean_difference": 0.225, "mean_absolute_difference_as_percent_of_the_mean_size": 1.6, "mean_absolute_difference_in_changes_between_members_as_percent_of_their_mean_size": 38.5}, "CCSD(T) against ωB97M-V": {"on_each_member's_sign": {"agree": 2, "disagree": 0}, "on_each_pair's_order": {"agree": 1, "disagree": 0}, "mean_difference": 0.28, "mean_absolute_difference_as_percent_of_the_mean_size": 2.0, "mean_absolute_difference_in_changes_between_members_as_percent_of_their_mean_size": 30.8}}}, {"quantity": "the threshold at 0 K of dissociative attachment, with the electron on what remains, in eV", "methods_and_checks": ["A threshold is the least energy that an electron has to bring for the parts at rest, with no barrier or resonance calculated, and a negative one means that the step gives out energy. Single points in PySCF, in a triple-zeta basis with diffuse functions (quadruple zeta for CCSD(T)), on ωB97X-D3(BJ) structures, with a shared spin–orbit shift and, unless the value is vertical, zero-point energy. A member may never have been made. Each ion has the lowest form that any start reached. Other isomers weren't searched for, and may lie lower. Thresholds of attachment aren't checked against measurements."], "members": [{"member": "e⁻ + ZrO → Zr⁻ + O", "note": "The methods disagree on the spin of ZrO: the triplet is lower in PBE0-D3(BJ) and r²SCAN-D4, by up to 0.09 eV. The relaxed ZrO is taken as the singlet in every method. In ωB97M-V, ZrO is a mixture of spins (⟨S²⟩ is 0.49, against 0.00 for a pure singlet), and no energy is corrected for that. Its own record has more doubts.", "ωB97M-V": 7.31, "PBE0-D3(BJ)": 7.15, "r²SCAN-D4": 7.28, "B2GP-PLYP-D3(BJ)": 7.65, "CCSD(T)": 7.52}, {"member": "e⁻ + ZrOF → ZrF⁻ + O", "note": "In the reference determinant of B2GP-PLYP-D3(BJ), ZrF⁻ is a mixture of spins (⟨S²⟩ is 2.21, against 2.00 for a pure triplet), which makes B2GP-PLYP-D3(BJ) less sure.", "ωB97M-V": 6.74, "PBE0-D3(BJ)": 6.76, "r²SCAN-D4": 7.02, "B2GP-PLYP-D3(BJ)": 7.13, "CCSD(T)": 6.88}], "agreement": {"margin": 0.05, "all methods": {"on_each_member's_sign": {"agree": 2, "disagree": 0}, "on_each_pair's_order": {"agree": 1, "disagree": 0}}, "PBE0-D3(BJ) against ωB97M-V": {"on_each_member's_sign": {"agree": 2, "disagree": 0}, "on_each_pair's_order": {"agree": 1, "disagree": 0}, "mean_difference": -0.07, "mean_absolute_difference_as_percent_of_the_mean_size": 1.3, "mean_absolute_difference_in_changes_between_members_as_percent_of_their_mean_size": 31.6}, "r²SCAN-D4 against ωB97M-V": {"on_each_member's_sign": {"agree": 2, "disagree": 0}, "on_each_pair's_order": {"agree": 1, "disagree": 0}, "mean_difference": 0.125, "mean_absolute_difference_as_percent_of_the_mean_size": 2.2, "mean_absolute_difference_in_changes_between_members_as_percent_of_their_mean_size": 54.4}, "B2GP-PLYP-D3(BJ) against ωB97M-V": {"on_each_member's_sign": {"agree": 2, "disagree": 0}, "on_each_pair's_order": {"agree": 1, "disagree": 0}, "mean_difference": 0.365, "mean_absolute_difference_as_percent_of_the_mean_size": 5.2, "mean_absolute_difference_in_changes_between_members_as_percent_of_their_mean_size": 8.8}, "CCSD(T) against ωB97M-V": {"on_each_member's_sign": {"agree": 2, "disagree": 0}, "on_each_pair's_order": {"agree": 1, "disagree": 0}, "mean_difference": 0.175, "mean_absolute_difference_as_percent_of_the_mean_size": 2.5, "mean_absolute_difference_in_changes_between_members_as_percent_of_their_mean_size": 12.3}}}]}